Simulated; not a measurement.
{"formula": "C9H13Cl2CuN3", "space_group": "P-1", "property": "electric field gradients and quadrupole couplings", "method": {"name": "r²SCAN+rVV10", "program": "dft", "known_error": "In our tests on 74 crystals, none a known magnet or with a U, 83 quadrupole couplings lay typically 10% from the measured ones, but small ones can be far off, and in four salts with nearly degenerate d orbitals Fe's Mössbauer splittings were mostly 1.6 to 3 times too large."}, "notes": ["The gradients are for atoms at rest. Vzz is the tensor's principal value of largest size. A coupling is the size of eQVzz/h, for the isotope's tabulated quadrupole moment Q (Stone, IAEA, INDC(NDS)-0833, 2021). A site's number counts its element's sites in the structure's order.", "The gradients are those of the magnetic state, whose order, uneven filling of the orbitals or slight distortion can give a site a gradient or an asymmetry that the structure's symmetry forbids. Where it makes a site's atoms differ, the largest is given. An NQR line leaves out the hyperfine field of that order, which would split it.", "Our tests had no ²H, and no ¹⁴N in a molecule. Where water or a CH₃, NH₃ or NH₄ group turns, a measured coupling is an average, and can be far smaller.", "The remaining notes are on the crystal's structure and ground state.", "r²SCAN binds monovalent Cu in halides too weakly against divalent Cu and the metal, by 0.3 to 0.5 eV for each Cu atom in our tests against measurement. So it makes the real CuCl, CuBr and CuI unstable, and halides with less Cu too stable.", "Without a U, the gap in r²SCAN+rVV10 of a compound with moments on an open d shell can be several times too narrow.", "r²SCAN+rVV10 can choose the wrong magnetic order, or give one to a crystal that really has none."], "caution": "Some of these results are doubtful; see the notes after them.", "structure": {"cell": {"a": 7.243, "b": 8.565, "c": 9.321, "alpha": 80.96, "beta": 77.2, "gamma": 84.5}, "sites": [["N", "2i", 0.1068, 0.3154, 0.0387], ["N", "2i", 0.1286, 0.7159, 0.532], ["N", "2i", 0.1926, 0.7842, 0.7813], ["H", "2i", 0.0702, 0.8333, 0.2132], ["H", "2i", 0.0855, 0.8216, 0.4769], ["H", "2i", 0.1177, 0.6284, 0.472], ["H", "2i", 0.2293, 0.2667, 0.6229], ["H", "2i", 0.2748, 0.9894, 1.0104], ["H", "2i", 0.304, 0.9535, 0.6077], ["H", "2i", 0.3565, 0.4223, 0.0061], ["H", "2i", 0.3737, 0.8021, 0.0616], ["H", "2i", 0.3883, 0.6055, 0.5691], ["H", "2i", 0.4102, 0.7737, 0.4289], ["H", "2i", 0.4488, 0.397, 0.7372], ["H", "2i", 0.4592, 0.9035, 0.8796], ["H", "2i", 0.4806, 0.8227, 0.6763], ["Cu", "2i", 0.0303, 0.2982, 0.2616], ["C", "2i", 0.0135, 0.7537, 0.0208], ["C", "2i", 0.027, 0.2259, 0.8304], ["C", "2i", 0.195, 0.2798, 0.7401], ["C", "2i", 0.1869, 0.8067, 0.915], ["C", "2i", 0.2666, 0.3676, 0.9519], ["C", "2i", 0.3161, 0.3523, 0.8016], ["C", "2i", 0.3336, 0.8795, 0.9669], ["C", "2i", 0.3296, 0.7248, 0.5375], ["C", "2i", 0.3391, 0.8303, 0.6518], ["Cl", "2i", 0.2097, 0.0417, 0.3111], ["Cl", "2i", 0.2467, 0.4581, 0.2961]], "relaxed_in": "r²SCAN+rVV10", "starting_structure": "a measured one from the Crystallography Open Database"}, "values": {"sites": {"N1": {"Vzz_1e21_V_per_m2": -6.24, "asymmetry": 0.16, "isotope": "14N", "quadrupole_coupling_size_MHz": 3.08, "highest_NQR_line_MHz": 2.43}, "N2": {"Vzz_1e21_V_per_m2": -5.07, "asymmetry": 0.59, "isotope": "14N", "quadrupole_coupling_size_MHz": 2.51, "highest_NQR_line_MHz": 2.25}, "N3": {"Vzz_1e21_V_per_m2": -5.64, "asymmetry": 0.04, "isotope": "14N", "quadrupole_coupling_size_MHz": 2.79, "highest_NQR_line_MHz": 2.12}, "H1": {"Vzz_1e21_V_per_m2": 2.65, "asymmetry": 0.08, "isotope": "2H", "quadrupole_coupling_size_MHz": 0.183, "highest_NQR_line_MHz": 0.141}, "H2": {"Vzz_1e21_V_per_m2": 3.13, "asymmetry": 0.1, "isotope": "2H", "quadrupole_coupling_size_MHz": 0.216, "highest_NQR_line_MHz": 0.168}, "H3": {"Vzz_1e21_V_per_m2": 3.23, "asymmetry": 0.1, "isotope": "2H", "quadrupole_coupling_size_MHz": 0.223, "highest_NQR_line_MHz": 0.173}, "H4": {"Vzz_1e21_V_per_m2": 2.76, "asymmetry": 0.05, "isotope": "2H", "quadrupole_coupling_size_MHz": 0.191, "highest_NQR_line_MHz": 0.145}, "H5": {"Vzz_1e21_V_per_m2": 2.72, "asymmetry": 0.05, "isotope": "2H", "quadrupole_coupling_size_MHz": 0.188, "highest_NQR_line_MHz": 0.143}, "H6": {"Vzz_1e21_V_per_m2": 2.63, "asymmetry": 0.06, "isotope": "2H", "quadrupole_coupling_size_MHz": 0.182, "highest_NQR_line_MHz": 0.139}, "H7": {"Vzz_1e21_V_per_m2": 2.78, "asymmetry": 0.05, "isotope": "2H", "quadrupole_coupling_size_MHz": 0.192, "highest_NQR_line_MHz": 0.147}, "H8": {"Vzz_1e21_V_per_m2": 2.76, "asymmetry": 0.04, "isotope": "2H", "quadrupole_coupling_size_MHz": 0.191, "highest_NQR_line_MHz": 0.145}, "H9": {"Vzz_1e21_V_per_m2": 2.75, "asymmetry": 0.04, "isotope": "2H", "quadrupole_coupling_size_MHz": 0.19, "highest_NQR_line_MHz": 0.145}, "H10": {"Vzz_1e21_V_per_m2": 2.7, "asymmetry": 0.05, "isotope": "2H", "quadrupole_coupling_size_MHz": 0.187, "highest_NQR_line_MHz": 0.142}, "H11": {"Vzz_1e21_V_per_m2": 2.78, "asymmetry": 0.05, "isotope": "2H", "quadrupole_coupling_size_MHz": 0.192, "highest_NQR_line_MHz": 0.146}, "H12": {"Vzz_1e21_V_per_m2": 2.66, "asymmetry": 0.05, "isotope": "2H", "quadrupole_coupling_size_MHz": 0.184, "highest_NQR_line_MHz": 0.14}, "H13": {"Vzz_1e21_V_per_m2": 2.56, "asymmetry": 0.08, "isotope": "2H", "quadrupole_coupling_size_MHz": 0.177, "highest_NQR_line_MHz": 0.136}, "Cu": {"Vzz_1e21_V_per_m2": -10.5, "asymmetry": 0.16, "Vzz_axis": "at 83° to its shortest bond (to N)", "isotope": "63Cu", "quadrupole_coupling_size_MHz": 55.7, "highest_NQR_line_MHz": 28.0}, "C1": {"Vzz_1e21_V_per_m2": -2.32, "asymmetry": 0.84}, "C2": {"Vzz_1e21_V_per_m2": 3.58, "asymmetry": 0.21}, "C3": {"Vzz_1e21_V_per_m2": 3.84, "asymmetry": 0.04}, "C4": {"Vzz_1e21_V_per_m2": 3.55, "asymmetry": 0.23}, "C5": {"Vzz_1e21_V_per_m2": 3.15, "asymmetry": 0.81}, "C6": {"Vzz_1e21_V_per_m2": 3.35, "asymmetry": 0.12}, "C7": {"Vzz_1e21_V_per_m2": 1.12, "asymmetry": 0.86}, "C8": {"Vzz_1e21_V_per_m2": 2.74, "asymmetry": 0.33}, "C9": {"Vzz_1e21_V_per_m2": 3.02, "asymmetry": 0.38}, "Cl1": {"Vzz_1e21_V_per_m2": 5.14, "asymmetry": 0.15, "isotope": "35Cl", "quadrupole_coupling_size_MHz": 10.2, "highest_NQR_line_MHz": 5.1}, "Cl2": {"Vzz_1e21_V_per_m2": 10.6, "asymmetry": 0.17, "isotope": "35Cl", "quadrupole_coupling_size_MHz": 21.0, "highest_NQR_line_MHz": 10.5}}}, "ground_state": {"method": "r²SCAN+rVV10", "program": "dft", "energy_above_hull_meV_per_atom": 187, "magnetic_order": "antiferromagnetic"}, "notes_on_the_results": {"notes": ["By Löwdin's projections, Cu's d orbitals hold 9.35 electrons, and dxy + dx²−y² − (dxz + dyz)/2 − dz² is −0.51, with z along the axis of Vzz. These counts move charge from anions to cations, so they compare only between sites with like neighbours, and to about 0.03 electron. A positive imbalance makes Vzz more positive, but uneven p orbitals, which aren't counted, often outweigh it.", "Where the asymmetry is near 1, Vzz's sign and axis say little.", "The remaining notes are on the crystal's structure and ground state.", "Its volume ends 6% smaller than in the measured structure from which it began. The calculation leaves out thermal and zero-point expansion."]}, "run_times": {"this_property": ["r²SCAN+rVV10 single point with electric field gradients (56 atoms, 75 k-points, spin-polarised): 2.5 min on 16 vCPUs (AMD EPYC).", "r²SCAN+rVV10 single point (56 atoms, 75 k-points, spin-polarised): 3.3 min on 16 vCPUs (AMD EPYC).", "Together these used 93 vCPU-minutes."]}}